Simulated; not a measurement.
{"formula": "Ni13ZnGe8", "space_group": "P3_121", "property": "orbital make-up of the electronic states", "method": {"name": "r²SCAN, with Löwdin's projections of the states", "program": "our DFT code", "known_error": "In our tests on 61 crystals, our DFT code and VASP agreed within 0.05 eV on a centre and 1 point on a share nine times in ten, but another choice of orbitals often changes a share by 10 to 60% of itself, and typically moves a centre by 0.1 eV, or by 0.3 for an early metal's d and 0.7 for a metal's p."}, "notes": ["Our DFT code projects the states on free atoms' orbitals, made orthogonal by Löwdin's method, and our own script averages over energy, so counts and shares are approximate.", "A shell's centre is the mean energy of the middle 80% of its filled states, over all its element's atoms, and its marks are the means around their 10% and 90% points. Its count includes its share of the bonds, so a formally empty shell has one too.", "In our tests against measurement (in arXiv:1505.05245 and arXiv:2007.11150), r²SCAN put the d states of Zn and Cd 1.6 to 3.2 eV too high.", "Energies are from the Fermi level, and states are counted down to −12 eV, or −17 for Zn 3d, Ge 4s and Ge 4p. A shell may have gaps between its marks, so its centre is a mean and needn't be a level. Weight in a distant band can pull a mark far out, and the centre too.", "Densities of states are of both spins, and are converged to about 5%, except beside narrow peaks and in dips. Those at the Fermi level are averaged over about 0.1 eV, so beside a steep edge they take in its tail.", "The rest of the states lies in shells that aren't named, such as most elements' outer s, or in no orbital, as between the atoms. Most metals' empty p shells aren't projected on, so their neighbours' counts and shares take in part of that weight."], "structure": {"cell": {"a": 7.802, "c": 15.063}, "sites": [["Ni", "3a", 0.007, 0, "1/3"], ["Ni", "3a", 0.4911, 0, "1/3"], ["Ni", "3b", 0.0043, 0, "5/6"], ["Ni", "6c", 0.005, 0.4999, 0.8335], ["Ni", "6c", 0.0032, 0.4994, 0.0005], ["Ni", "6c", 0.1603, 0.8261, 0.0843], ["Ni", "6c", 0.164, 0.339, 0.0896], ["Ni", "6c", 0.3224, 0.6659, 0.2476], ["Zn", "3b", 0.5031, 0, "5/6"], ["Ge", "6c", 0.1194, 0.3081, 0.5828], ["Ge", "6c", 0.1283, 0.8118, 0.921], ["Ge", "6c", 0.1664, 0.8312, 0.5889], ["Ge", "6c", 0.3089, 0.6836, 0.4126]], "relaxed_in": "r²SCAN", "starting_structure": "a calculated one from the Materials Project"}, "values": {"filled_shells": {"Ni 3d": {"electrons_per_atom": 8.9, "centre_eV": -2.3, "lower_mark_eV": -4.3, "upper_mark_eV": -1.0}, "Zn 3d": {"electrons_per_atom": 9.9, "centre_eV": -7.88, "lower_mark_eV": -8.0, "upper_mark_eV": -7.2}, "Ge 4s": {"electrons_per_atom": 1.5, "centre_eV": -9.82, "lower_mark_eV": -12.0, "upper_mark_eV": -4.9}, "Ge 4p": {"electrons_per_atom": 3.1, "centre_eV": -4.65, "lower_mark_eV": -8.0, "upper_mark_eV": -1.6}}, "states_at_the_fermi_level_per_eV_per_atom": 0.46, "mean_states_per_eV_per_atom_in_ranges_from_the_fermi_level": {"−1.5 to 0 eV": 1.05, "−0.3 to 0 eV": 0.43, "0 to 0.3 eV": 0.43, "0 to 1.5 eV": 0.36}, "shares_at_the_fermi_level_percent": {"Ni 3d": 67, "Ge 4p": 22, "Ge 4s": 4, "the rest": 7}, "states_at_the_fermi_level_per_eV_per_atom_of_its_element": {"Ni 3d": 0.52, "Zn 3d": 0.01, "Ge 4s": 0.05, "Ge 4p": 0.27}}, "ground_state": {"method": "r²SCAN", "program": "our DFT code", "energy_above_hull_meV_per_atom": 11, "magnetic_order": "none"}, "notes_on_the_results": {"notes": ["Within 1.5 eV of the Fermi level the density of states, per eV and atom and averaged over about 0.1 eV, is highest (2.63) at −1.45 eV. It stays above half of that from −2.23 to −1.12 eV, which reaches beyond those 1.5 eV. Within 1.5 eV of the Fermi level it is lowest (0.29) at the upper end of that range."]}, "run_times": {"this_property": ["Our DFT code, r²SCAN single point with density of states (66 atoms, 108 k-points, 500-point k-mesh for the density of states): 42 min on 16 vCPUs (Intel Xeon)."]}}